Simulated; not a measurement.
{"formula": "Sn2VF8", "space_group": "C2/m", "property": "orbital make-up of the electronic states", "method": {"name": "r²SCAN+U+rVV10 (U = 1 eV on V), with Löwdin's projections of the states", "program": "our DFT code", "known_error": "In our tests on eleven compounds of Cr to Ni, VASP's U, which acts on other orbitals than our DFT code's, gave the d states 1 to 9 points more of the valence edge, in one made the lowest empty state another band's, and moved the d states' centre up by up to 0.4 eV and the anion's p down by up to 0.6 in the five where those were compared, while another choice of orbitals often changes a share by 10 to 60% of itself."}, "notes": ["Our DFT code projects the states on free atoms' orbitals, made orthogonal by Löwdin's method, and our own script averages over energy, so counts and shares are approximate.", "A shell's centre is the mean energy of the middle 80% of its filled states, over all its element's atoms, and its marks are the means around their 10% and 90% points. Its count includes its share of the bonds, so a formally empty shell has one too.", "What a shell has below the lowest energy that is counted, as in the 2s bands of N, O and F, is left out, so its count can be short.", "Energies are from the valence-band top, and states are counted down to −12 eV, or −17 for Sn 5s. A shell may have gaps between its marks, so its centre is a mean and needn't be a level. Weight in a distant band can pull a mark far out, and the centre too.", "The U lowers the filled states of the shell that it acts on and raises the empty ones, so these figures depend on its size.", "The shares of the highest filled and the lowest empty state are means over any states that are degenerate with them. Those within 0.3 eV can differ, since a flatter band nearby can outweigh that state.", "The rest of the states lies in shells that aren't named, such as most elements' outer s, or in no orbital, as between the atoms. Most metals' empty p shells aren't projected on, so their neighbours' counts and shares take in part of that weight.", "These states are calculated without spin–orbit coupling, which would split Sn 5p.", "The remaining notes are on the crystal's structure and ground state.", "In our tests on five chlorides and bromides, the gap in r²SCAN with a U was up to 1.5 eV too narrow. We have tested no fluoride, whose gap may be several eV too narrow.", "r²SCAN+U+rVV10 can choose the wrong magnetic order, or give one to a crystal that really has none.", "A U can give moments to a compound with one d electron that really has none, as it does the metal SrVO₃, and VO₂, whose ions really pair."], "caution": "The crystal's structure or ground state is in some doubt; see the notes after the results.", "values": {"filled_shells": {"Sn 5s": {"electrons_per_atom": 1.8, "centre_eV": -3.21, "lower_mark_eV": -7.6, "upper_mark_eV": -0.5}, "Sn 5p": {"electrons_per_atom": 0.8, "centre_eV": -4.14, "lower_mark_eV": -6.1, "upper_mark_eV": -0.6}, "V 3d": {"electrons_per_atom": 2.7, "centre_eV": -4.1, "lower_mark_eV": -6.2, "upper_mark_eV": -0.2}, "F 2p": {"electrons_per_atom": 5.6, "centre_eV": -4.33, "lower_mark_eV": -6.2, "upper_mark_eV": -2.9}}, "shares_within_0.3_eV_of_the_valence_band_top_percent": {"V 3d": 52, "F 2p": 29, "Sn 5s": 14, "Sn 5p": 3, "the rest": 2}, "shares_within_0.3_eV_of_the_conduction_band_bottom_percent": {"V 3d": 78, "F 2p": 19, "Sn 5p": 1, "the rest": 2}, "shares_of_the_highest_filled_state_percent": {"V 3d": 42, "F 2p": 28, "Sn 5s": 22, "Sn 5p": 6, "the rest": 1}, "shares_of_the_lowest_empty_state_percent": {"V 3d": 78, "F 2p": 17, "Sn 5p": 2, "the rest": 2}, "other_spins_edge_below_the_valence_band_top_eV": 0.32, "other_spins_edge_above_the_conduction_band_bottom_eV": 0.72, "top_and_bottom_have_opposite_spins": false}, "structure": {"cell": {"a": 10.962, "b": 7.099, "c": 4.525, "beta": 110.1}, "sites": [["Sn", "4i", 0.3556, 0, 0.6488], ["V", "2a", 0, 0, 0], ["F", "4i", 0.1384, 0, 0.8814], ["F", "4i", 0.432, 0, 0.1844], ["F", "8j", 0.0824, 0.1904, 0.2946]], "relaxed_in": "r²SCAN+U+rVV10 (U = 1 eV on V)", "starting_structure": "a calculated one from the Alexandria database"}, "ground_state": {"method": "r²SCAN+U+rVV10", "program": "our DFT code", "energy_above_hull_meV_per_atom": 101, "magnetic_order": "ferromagnetic", "kind_of_order_is_decided_in_this_method": false}, "notes_on_the_results": {"notes": ["The remaining notes are on the crystal's structure and ground state.", "The crystal's relaxation moved far from the starting structure.", "The magnetic order is undecided, since the lowest states are too close to rank with confidence.", "The gap depends on the order: in r²SCAN+U+rVV10 and on the same k-points, another state, with opposed spins and no net moment, has a gap that is 0.09 eV wider.", "The electrons with a U may settle in several states, and this is the lowest that a search found in this cell."]}, "run_times": {"this_property": ["Our DFT code, r²SCAN+U+rVV10 single point with density of states (11 atoms, 150 k-points, 1,300-point k-mesh for the density of states, spin-polarised): 71 s on 16 vCPUs (Intel Xeon)."]}}